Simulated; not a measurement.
{"step": "SiCl3I* → SiCl2I* + Cl*", "face": "CoSi₂(110)", "about": "Part of a network of reactions for the thermal atomic layer deposition of CoSi2 on itself. The slab was cut from the crystal at rev-vdW-DF2's lattice (a = 5.349 Å), and is 7.6 Å thick, with its lowest 60% of atoms held and Co and Si outermost. In rev-vdW-DF2 its surface energy is 16% above that of the lowest face that was tried, (111), at chemical potentials midway between those of the film's equilibria with its two neighbouring solids. In rev-vdW-DF2's tests of this slab with Cl, CO and an adatom, a finer k-mesh than the energies' moved an energy of adsorption by up to 0.03 eV (1.8%), a wider cell (where the site was the same) by 0.02 eV (1.3%), and more held layers by 0.03 eV (1.8%), where the percentages are of those energies' mean size.", "method": "Plane-wave PAW DFT in our DFT code. rev-vdW-DF2 made the structures and vibrations, from starts that learned potentials proposed, and r²SCAN+rVV10, optB88-vdW and RPBE are single points on those structures. optB88-vdW is close kin to rev-vdW-DF2, so their agreement shows little, and RPBE has no dispersion, so it binds large fragments too weakly. A star marks what is adsorbed. Each fragment is alone in its cell on a clean face, where a film that grows is crowded and rough. Energies are electronic, with no zero-point energy unless they say so. The slab is Co30Si60, with its lowest 54 atoms held, in a cell of 1.21 nm² by 27.5 Å, with a dipole correction. Its k-mesh is 2×2 shifted for structures and 3×3 shifted for energies, which are extrapolated from a Gaussian smearing of 0.2 eV. Each energy had a search for lower electronic states. rev-vdW-DF2's also tested for a magnet, and the other methods have spin only where it found one. Wavenumbers are with the slab held still, so by the reduced mass the stretch of a bond to one of its atoms is too low, by up to about half where that atom is much the lighter. Reactants and products are each at their lowest found, and apart, from runs that aren't among those timed here. For a metal complex that any cycle doses, a whole silane, H2, O2, O3 and N2O, that is only among the forms in which it lands from the gas. Free molecules and solids were relaxed in rev-vdW-DF2 too, in cells and meshes of their own, and each method has one cutoff for them and the slab. Atoms count as bonded within 1.22 times the sum of their covalent radii plus 0.1 Å, and hollows of different stacking aren't told apart.", "search": "The learned potential PET-MAD began 36 scans and 80 guesses with the bonds half made, and refined the lowest, which it also tried at 24 other places. Another learned potential climbed from 32 copies of the lowest tops. DFT tried 3 of the lowest paths, and a lower one may exist. Moves between sites and conformers are taken to be faster than the step. One calculator jumped between all these structures, which is the likely cause of any warning on its trajectory's energy.", "known_errors": ["Against 15 barriers of small molecules on Ru, Rh, Ir and NiAl, derived from measurements (three are those of functionals that match molecular beams, one of them RPBE), the mean absolute error was 0.41 eV (46% of the mean size) in rev-vdW-DF2, 0.50 (55%) in r²SCAN+rVV10, 0.35 (39%) in optB88-vdW and 0.16 (18%) in RPBE. On average rev-vdW-DF2 put the 7 from the gas 0.56 eV (77%) too low, the 5 splittings on the surface 0.29 eV (31%) too low and the 3 recombinations 0.28 eV (22%) too high. In rev-vdW-DF2, 29 differences between them of over 0.2 eV (0.87 on average) were 58% off, and 86% had the right sign. So rev-vdW-DF2 missed our pass mark (0.2 eV and 25%, with differences under 50% off and 85% right in sign). RPBE met it. Trends between faces are barely tested. No measured case had a halogen, a precursor or a large ligand, or was on Mo or a silicide.", "A random 162 steps were searched again on PET-MAD alone, about three times as hard and from another seed. In rev-vdW-DF2 its top was over 0.1 eV lower (about 14% of a typical barrier) in 24, and that much higher in 11. Only 10 of the lower ones were converged saddles that lead to the products, and those were at most 0.5 eV lower.", "As a test of the program alone, VASP made r²SCAN+rVV10 single points on the same structures for 1099 steps of smaller fragments without spin. Its barriers differed from our DFT code's by a mean 0.004 eV (0.6% of their mean size), and by at most 0.03."], "outcome": "The top is a saddle that was converged on DFT's forces, with a negative curvature along its mode. DFT relaxations from its two sides gave the structures before and after it. Those could stop at 0.05 eV/Å, so either may be a shelf and no true minimum.", "top_above_the_reactants_eV": {"r²SCAN+rVV10": 1.05, "optB88-vdW": 0.76, "RPBE": 1.12}, "top_above_the_free_molecule_eV": {"r²SCAN+rVV10": 0.24, "optB88-vdW": -0.03, "RPBE": 1.26, "signs": "too near zero to tell"}, "reaction_energy_eV": {"rev-vdW-DF2": -1.26, "r²SCAN+rVV10": -1.38, "optB88-vdW": -1.17, "RPBE": -0.89, "range": "0.49 eV, 42% of their mean size (0.21 eV without RPBE)", "signs": "agree"}, "rates": {"about": "By transition-state theory, at kT/h over the highest in free energy of the top and the two sides, with no tunnelling, diffusion or count of equivalent paths. Where two fragments meet, a constant is per site, and is to be multiplied by both coverages. The adsorbate's atoms vibrate harmonically on a rigid slab, with imaginary modes and those under 50 cm⁻¹ raised to that, which understates the entropy of what is loosely bound.", "°C": [200, 300, 400], "forward": {"rev-vdW-DF2_zero_point_change_to_the_top_eV": -0.05, "rev-vdW-DF2_prefactor_over_the_top_at_300_°C_per_s": "1.2e+13", "log10_rate_constant_per_s": {"rev-vdW-DF2": [5.5, 6.9, 7.9], "r²SCAN+rVV10": [2.4, 4.3, 5.7], "optB88-vdW": [5.4, 6.8, 7.8], "RPBE": [1.7, 3.7, 5.2], "range": [3.8, 3.2, 2.7], "range_without_RPBE": [3.1, 2.6, 2.2]}}, "backward": {"rev-vdW-DF2_zero_point_change_to_the_top_eV": -0.03, "rev-vdW-DF2_prefactor_over_the_top_at_300_°C_per_s": "2.4e+13", "log10_rate_constant_per_s": {"rev-vdW-DF2": [-7.7, -4.0, -1.4], "r²SCAN+rVV10": [-12.2, -7.7, -4.5], "optB88-vdW": [-7.0, -3.4, -0.9], "RPBE": [-7.7, -4.0, -1.4], "range": [5.2, 4.3, 3.6], "range_without_RPBE": [5.2, 4.3, 3.6]}}, "from_the_gas": {"about": "Of an ideal gas that is trapped at every collision, and then either leaves or takes this step, on 15 sites a nm².", "collisions_per_site_and_s_at_10_Pa": [5000.0, 4500.0, 4200.0], "log10_chance_per_collision": {"rev-vdW-DF2": [-4.3, -4.0, -3.8], "r²SCAN+rVV10": [-6.4, -5.7, -5.3], "optB88-vdW": [-3.5, -3.4, -3.3], "RPBE": [-17.2, -14.7, -12.9], "range": [13.7, 11.3, 9.6], "range_without_RPBE": [2.9, 2.3, 2.0]}}}, "in_rev-vdW-DF2": {"apart": {"SiCl3I*": "I to 1 Co", "Cl*": "Cl to 1 Co and 1 Si", "SiCl2I*": "Si to 1 Co; I to 1 Co"}, "along_the_path": {"before": {"eV_against_the_top_on_the_structures_mesh": -0.72, "parting_Si2–Cl4_Å": 2.04, "bonded": "I to 1 Co"}, "top": {"eV_against_the_top_on_the_structures_mesh": 0.0, "parting_Si2–Cl4_Å": 2.42, "bonded": "Cl to 1 Co; Cl to 1 Si; I to 1 Co"}, "after": {"eV_against_the_top_on_the_structures_mesh": -0.49, "parting_Si2–Cl4_Å": 3.3, "bonded": "Cl to 1 Co; Cl to 2 Si; I to 1 Co"}}, "at_the_top": {"bonds_to_the_slab_Å": {"Cl1–Co(s)": [2.45], "Cl4–Si(s)": [2.55], "I5–Co(s)": [2.63]}, "own_bonds_Å": {"Cl1–Si2": 2.18, "Si2–Cl3": 2.1, "Si2–Cl4": 2.42, "Si2–I5": 2.63}, "bader_charge_e": -0.48, "bader_charges_e": {"Cl1": -0.67, "Si2": 1.66, "Cl3": -0.69, "Cl4": -0.56, "I5": -0.22}, "work_function_eV": {"clean": 5.09, "with_it": 5.02}, "d_band_centre_of_the_bonded_atoms_when_clean_eV": -1.17, "largest_move_of_a_slab_atom_Å": 0.16, "wavenumbers_cm-1": "182i 30 38 40 57 66 82 94 101 114 135 187 272 364 480", "structure_Å": "Cl1 0.00 0.00 2.56; Si2 0.40 1.91 3.52; Cl3 0.09 1.43 5.54; Cl4 2.27 2.62 2.15; I5 -1.55 3.47 2.71; Co(s) 0.08 0.01 0.11; Si(s) 3.39 3.16 -0.08; Co(s) -1.20 3.54 0.11"}}, "notes": ["SiCl3I* is taken as it lands from the gas, with no full bond from its Si to the slab. A form with one may be much lower, and may be the one in which it lands on another face.", "In RPBE the reactant lies above the free molecule at this structure, so that method's rates here mean little."], "run_times": ["a search for a fragment's poses with the learned potential PET-MAD (95 atoms): 922 s on 16 vCPUs (Intel Xeon).", "a search for a step's saddles with the learned potential PET-MAD (95 atoms): 4,513 s on 16 vCPUs (Intel Xeon).", "rev-vdW-DF2 search for a saddle and its ends in our DFT code, with the learned potential PET-MAD choosing the steps, 3 runs (95 atoms): 377 to 5,738 s each on 16 vCPUs (AMD EPYC).", "rev-vdW-DF2 relaxation of a slab in our DFT code (90 atoms): 25 s on 16 vCPUs (AMD EPYC).", "rev-vdW-DF2 single point on a slab in our DFT code, with a search for lower electronic states, 3 runs (90 to 95 atoms): 54 to 708 s each on 16 vCPUs (Intel Xeon).", "r²SCAN+rVV10 single point on a slab in our DFT code, with a search for lower electronic states, 2 runs (90 to 95 atoms): 151 to 262 s each on 16 vCPUs (AMD EPYC, Intel Xeon).", "optB88-vdW single point on a slab in our DFT code, with a search for lower electronic states, 2 runs (90 to 95 atoms): 86 to 226 s each on 16 vCPUs (AMD EPYC, Intel Xeon).", "RPBE single point on a slab in our DFT code, with a search for lower electronic states, 2 runs (90 to 95 atoms): 41 to 65 s each on 16 vCPUs (AMD EPYC).", "searches for saddles and their ends with a learned potential, and not DFT (95 atoms): 26 s on one shared H100.", "rev-vdW-DF2 relaxation of a held top in our DFT code, with the learned potential PET-MAD choosing the steps (95 atoms): 319 s on 16 vCPUs (Intel Xeon).", "rev-vdW-DF2 force constants of an adsorbate by finite differences in our DFT code (95 atoms): 752 s on 16 vCPUs (AMD EPYC)."]}